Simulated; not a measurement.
{"case": "Zr in place of Co at the interface of CoSi₂(111) on Si(111), type B", "method": "The results below are calculated by density functional theory, and not measured. Each follows the name of its functional. The learned potential PET-MAD relaxed 97 starting structures. From its lowest, r²SCAN in our DFT code (PAW, 500 eV, Gaussian smearing of 0.1 eV) relaxed 11 to 0.02 eV/Å on a shifted 3×3 k-mesh, and gave the listed sites' values on 6×6. The slab has a dipole correction. Its two ends are held, at the distance that PET-MAD's relaxation or else the clean cell gave, unless r²SCAN's stress across it was over 0.3 GPa and so reset that. HSE06, also in our DFT code, ran on the whole cell at r²SCAN's structures. Its value is its difference from r²SCAN on 4×4, added to r²SCAN's. Taking that on 3×3 instead moves the energies and shifts that are given by up to 0.04 eV. For 4 of HSE06's sites our DFT code warned that a state with a gap or unpaired electrons might lie lower, which wasn't pursued. Band edges are the bulk crystal's in the same functional, placed in the cell by the potential at its atoms. For the lower density, only each region's lowest site, and any undistorted rival of a distorted one, were relaxed again by r²SCAN in a wider cell, with spin where they had it and values on 3×3. The meshes leave a change of under about 0.03 eV between the densities unresolved. A site has spin only where a moment is given. Nothing has spin–orbit coupling.", "check_against_measurements": "This method failed its check against measurements: r²SCAN missed 14 segregation and partition energies at silicides and germanides by 0.46 eV (root mean square), against 0.28 eV for guessing zero, though nearly all of those rest on one study each and about half weren't at equilibrium. Its shifts at the lowest site missed 22 measured changes in the effective barrier, mostly at unknown densities of dopant, by 0.26 eV, against 0.29 eV for guessing no change, and had the right sign for only 11 of the 15 that were 0.1 eV or more. No measurement tested the segregation energy from the semiconductor's interior, which site is lowest, the barriers themselves, or any value in HSE06 or at the lower density.", "numerical_checks": "In 24 cases at contacts, r²SCAN single points in VASP came within 0.08 eV of our DFT code's for one segregation energy each and any shift, and a finer k-mesh moved those by up to 0.04 eV. A longer search found no lower site for that energy but for a form of Se in Si that only a dense sheet can take. A slab thinner by a fifth moved four dopants' energies at one contact by up to 0.07 eV from the semiconductor's interior and 0.13 eV from the metal's.", "limits": "This is one ordered interface at 0 K, with one dopant atom in each cell. It has no steps, dislocations, vacancies, clusters or second phases, which can dominate a real sample, and nothing tests whether so much of the dopant would dissolve.", "interface": "Calculated figures here are r²SCAN's, unless another method is named. CoSi₂ (fluorite type, space group Fm-3m, with a = 5.32 Å before straining) is laid with its (111) face on Si(111), and its [−1 0 1] direction along the semiconductor's [1 0 −1]. The semiconductor has r²SCAN's own lattice, and the contact is strained to fit it, by +2.4% both along that direction and across it. That leaves it under a mean tension of 5.6 GPa, which a relaxed film lacks. That stress lowers a dopant's energy inside the contact by about 0.18 eV for each 5 Å³ that it adds, and does the opposite for one that shrinks the crystal. The Si ends in a plane of 4 Si. The next plane has 4 Si, and the one over it 4 Co. The bonds from the semiconductor to the contact, up to 1.2 times the sum of the covalent radii, are 4 Si–Co of 2.35 Å. In type B the silicide is turned by 180° about the normal. Each Co atom at the interface has eight Si neighbours. The slab has 29 Å of the semiconductor under 16 Å of the contact. The contact's far face is held on the strained crystal's sites, and is bare. Hydrogen closes every bond of the semiconductor's far face. The learned potential PET-MAD searched over where each crystal ends and how the two lie, with single atoms of Co and Si added or removed, and r²SCAN relaxed 5 of its lowest structures. The lowest of those was taken. Short anneals with that potential then found no lower arrangement of the same atoms. The search may have missed a lower structure, and kept only abrupt ones, so any mixing or further reaction of the two crystals is left out. The structure wasn't compared with a measured one.", "definitions": "The segregation energy is that of the cell with Zr on the lowest site found at the interface, less that with it on the lowest found in one side's interior, both in place of Co. It is negative where the dopant prefers the interface, which reaches from about 3.1 Å under the boundary to 2.9 Å over it. The boundary is the height at which Si, below, meets CoSi₂. The energies in sites count from that lowest site at the interface. Every cell is neutral and has one dopant, so in an interior too the dopants form a sheet. Its carriers can pass to the other side, 1 to 2 nm away, so that reference isn't a bulk crystal's at a set Fermi level. The shift is the doped cell's barrier for electrons less the clean cell's, from the electrostatic potential at the deep atoms of each side, so that it includes any band bending in the first 1 to 2 nm. The barrier for holes changes by as much the other way. A barrier lies between the Fermi level and a band edge of bulk Si, and is negative where the Fermi level is in that band. Zr was also tried in place of Si or as an interstitial, with DFT only where the potential put that near the lowest. Sites that replace different atoms are compared at the chemical potentials that the crystals Si and CoSi₂ set.", "warnings": ["In r²SCAN the fit leaves CoSi₂ under a mean tension of 5.6 GPa, which can move a misfitting dopant's energy there by tenths of an eV from a relaxed film's.", "Some of these results are doubtful; see the notes after them."], "dopant_density_in_1e14_per_cm2": 1.95, "segregation_energy_eV": {"from the interior of CoSi₂": {"r2SCAN": 0.56, "HSE06": 0.81}}, "electron_barrier_shift_eV": {"r2SCAN": 0.02, "HSE06": 0.0}, "lowest_site_at_the_interface": {"relaxed_in": "r2SCAN", "place": "the second atomic layer of CoSi₂", "sort": "in place of Co", "height_over_the_boundary_A": 1.5, "neighbours": "8 Si at 2.56 to 2.77 Å and 1 Co at 3.39 Å", "replaces_atom": 79}, "barriers_eV": {"r2SCAN": {"clean": {"for electrons": 0.53, "for holes": 0.25}, "doped": {"for electrons": 0.55, "for holes": 0.23}}, "HSE06": {"clean": {"for electrons": 0.71, "for holes": 0.45}, "doped": {"for electrons": 0.71, "for holes": 0.45}}}, "at_a_lower_density_in_r2SCAN": {"dopant_density_in_1e14_per_cm2": 0.65, "segregation_energy_eV": {"from the interior of CoSi₂": 0.28}, "electron_barrier_shift_eV": -0.05, "neighbours_at_the_interface": "8 Si at 2.54 to 3.04 Å and 3 Co at 3.14 to 3.42 Å"}, "over_all_sorts_of_site_in_r2SCAN": {"lowest_sort": {"at the interface": "in place of Si", "inside Si": "in place of Si", "inside CoSi₂": "as an interstitial"}, "segregation_energy_eV": {"from the interior of Si": -3.01, "from the interior of CoSi₂": -1.05}, "electron_barrier_shift_eV": -0.24}, "sites": [{"relaxed_in": "r2SCAN", "place": "the interior of Si", "sort": "as an interstitial", "height_over_the_boundary_A": -15.3, "neighbours": "10 Si at 2.50 to 2.85 Å", "counts_as_the_interface": false, "energy_eV": {"r2SCAN": 0.79}, "raises_the_upper_ends_levels_against_the_lowers_by_eV": {"r2SCAN": 0.43}}, {"relaxed_in": "r2SCAN", "place": "the interior of Si", "sort": "in place of Si", "height_over_the_boundary_A": -14.9, "neighbours": "7 Si at 2.56 to 3.24 Å", "replaces_atom": 36, "moved_off_that_site_A": 1.0, "counts_as_the_interface": false, "energy_eV": {"r2SCAN": 0.64}, "raises_the_upper_ends_levels_against_the_lowers_by_eV": {"r2SCAN": 0.24}}, {"relaxed_in": "r2SCAN", "place": "the first atomic layer of CoSi₂", "sort": "in place of Si", "height_over_the_boundary_A": 0.2, "neighbours": "3 Co at 2.53 to 2.55 Å and 9 Si at 2.68 to 3.07 Å", "replaces_atom": 73, "moved_off_that_site_A": 0.7, "counts_as_the_interface": true, "energy_eV": {"r2SCAN": -2.38, "HSE06": -2.33}, "electron_barrier_shift_eV": {"r2SCAN": -0.24, "HSE06": -0.32}}, {"relaxed_in": "r2SCAN", "place": "the second atomic layer of CoSi₂", "sort": "in place of Co", "height_over_the_boundary_A": 1.5, "neighbours": "8 Si at 2.56 to 2.77 Å and 1 Co at 3.39 Å", "replaces_atom": 79, "counts_as_the_interface": true, "energy_eV": {"r2SCAN": 0.0, "HSE06": 0.0}, "electron_barrier_shift_eV": {"r2SCAN": 0.02, "HSE06": 0.0}}, {"relaxed_in": "r2SCAN", "place": "the second atomic layer of CoSi₂", "sort": "in place of Co", "height_over_the_boundary_A": 1.7, "neighbours": "8 Si at 2.61 to 2.81 Å", "replaces_atom": 79, "moved_off_that_site_A": 0.5, "counts_as_the_interface": true, "energy_eV": {"r2SCAN": 0.04, "HSE06": 0.07}, "electron_barrier_shift_eV": {"r2SCAN": -0.03, "HSE06": -0.08}}, {"relaxed_in": "r2SCAN", "place": "the interior of CoSi₂", "sort": "in place of Co", "height_over_the_boundary_A": 7.0, "neighbours": "8 Si at 2.51 to 2.83 Å and 3 Co at 3.38 to 3.40 Å", "replaces_atom": 113, "moved_off_that_site_A": 0.5, "largest_move_of_another_atom_A": 0.6, "counts_as_the_interface": false, "energy_eV": {"r2SCAN": -0.47}}, {"relaxed_in": "r2SCAN", "place": "the interior of CoSi₂", "sort": "in place of Co", "height_over_the_boundary_A": 8.0, "neighbours": "8 Si at 2.51 to 2.82 Å and 3 Co at 3.33 to 3.34 Å", "replaces_atom": 113, "moved_off_that_site_A": 0.5, "largest_move_of_another_atom_A": 0.6, "counts_as_the_interface": false, "energy_eV": {"r2SCAN": -0.56, "HSE06": -0.81}}, {"relaxed_in": "r2SCAN", "place": "the interior of CoSi₂", "sort": "as an interstitial", "height_over_the_boundary_A": 8.9, "neighbours": "8 Si at 2.54 to 2.58 Å and 6 Co at 2.68 to 2.71 Å", "counts_as_the_interface": false, "energy_eV": {"r2SCAN": -1.33}}], "change_in_an_electrons_potential_energy": {"about": "In r²SCAN, with the dopant on that lowest site: the median over the other atoms in slices of 4 Å, against the deep atoms of Si.", "height_over_the_boundary_A": [-30, -27, -22, -17, -14, -10, -6, -2, 2, 6, 10, 14, 17], "eV": [0.0, 0.0, 0.0, 0.0, 0.0, 0.0, -0.01, -0.07, 0.16, -0.13, -0.02, -0.02, -0.01]}, "structures": {"about": "Cartesian positions in Å, both relaxed in r²SCAN. The doped one has the lowest site at the interface, and began from PET-MAD's relaxed structure. Atoms count from 1.", "cell": [[7.6993, 0.0, 0.0], [-3.8496, 6.6678, 0.0], [0.0, 0.0, 61.9063]], "boundary_z": 38.22, "held_atoms": [1, 2, 8, 9, 15, 16, 22, 23, 29, 30, 31, 32, 120, 122, 123, 131, 133, 134, 142, 144, 145, 153, 155, 156], "clean": ["Si -1.916 3.330 7.995", "Si 0.008 4.442 8.755", "Si 0.011 4.439 11.109", "Si 1.936 5.550 11.895", "Si 1.938 5.548 14.251", "Si -3.836 6.660 15.037", "Si -3.834 6.658 17.394", "Si -3.840 6.665 7.995", "Si 1.934 1.108 8.755", "Si 1.936 1.105 11.109", "Si 3.861 2.217 11.895", "Si 3.863 2.215 14.251", "Si -1.911 3.326 15.037", "Si -1.909 3.324 17.394", "Si 1.934 3.331 7.996", "Si 3.859 4.442 8.755", "Si 3.861 4.439 11.109", "Si -1.913 5.550 11.895", "Si -1.911 5.548 14.252", "Si 0.013 6.660 15.037", "Si 0.015 6.658 17.394", "Si 0.009 6.664 7.995", "Si 5.783 1.107 8.755", "Si 5.786 1.105 11.109", "Si 0.011 2.217 11.895", "Si 0.013 2.215 14.251", "Si 1.938 3.326 15.037", "Si 1.940 3.324 17.394", "H -1.917 3.331 6.500", "H -3.843 6.665 6.500", "H 1.934 3.329 6.501", "H 0.007 6.664 6.500", "Si 1.940 1.101 18.180", "Si 1.942 1.100 20.537", "Si 3.867 2.211 21.322", "Si 3.869 2.209 23.679", "Si -1.906 3.320 24.465", "Si -1.904 3.319 26.822", "Si 0.021 4.430 27.608", "Si 0.022 4.428 29.965", "Si 1.947 5.540 30.750", "Si 0.015 4.435 18.180", "Si 0.017 4.433 20.537", "Si 1.942 5.545 21.322", "Si 1.944 5.543 23.679", "Si -3.831 6.654 24.465", "Si -3.828 6.652 26.822", "Si 1.946 1.096 27.608", "Si 1.947 1.094 29.965", "Si 3.872 2.206 30.750", "Si 5.790 1.101 18.180", "Si 5.792 1.100 20.537", "Si 0.017 2.211 21.322", "Si 0.019 2.209 23.679", "Si 1.944 3.320 24.465", "Si 1.946 3.319 26.822", "Si 3.870 4.430 27.608", "Si 3.872 4.428 29.965", "Si -1.903 5.540 30.750", "Si 3.865 4.435 18.180", "Si 3.867 4.434 20.537", "Si -1.908 5.545 21.322", "Si -1.906 5.543 23.679", "Si 0.019 6.654 24.465", "Si 0.021 6.652 26.822", "Si 5.795 1.096 27.608", "Si 5.797 1.095 29.965", "Si 0.022 2.206 30.750", "Si 1.948 5.539 33.107", "Si -3.827 6.650 33.893", "Si -3.823 6.648 36.241", "Si 1.951 1.092 37.137", "Si 0.019 2.199 39.100", "Si 0.023 2.205 33.107", "Si 1.948 3.316 33.893", "Si 1.952 3.315 36.241", "Si 3.876 4.426 37.137", "Si 1.944 5.532 39.100", "Co 5.794 1.087 39.485", "Si 5.798 1.085 41.914", "Si 1.945 3.310 40.379", "Co 0.021 6.643 42.619", "Si -0.001 6.655 44.929", "Si 0.017 2.200 43.371", "Co 0.020 4.421 39.484", "Si 0.024 4.419 41.914", "Si 3.870 6.644 40.379", "Co 5.795 3.309 42.619", "Si 5.773 3.321 44.929", "Si 1.941 5.534 43.371", "Si -1.902 5.538 33.108", "Si 0.023 6.650 33.893", "Si 0.027 6.648 36.241", "Si 5.801 1.092 37.138", "Si 3.869 2.199 39.100", "Si 3.873 2.205 33.107", "Si -1.902 3.316 33.893", "Si -1.898 3.314 36.241", "Si 0.026 4.426 37.137", "Si -1.905 5.532 39.100", "Co 1.944 1.087 39.484", "Si 1.949 1.085 41.914", "Si 5.795 3.310 40.379", "Co 3.870 6.643 42.619", "Si 3.849 6.655 44.929", "Si 3.866 2.200 43.371", "Co 3.869 4.421 39.485", "Si 3.874 4.419 41.914", "Si 0.020 6.644 40.379", "Co 1.946 3.309 42.619", "Si 1.924 3.321 44.929", "Si -1.908 5.534 43.371", "Co -1.926 5.544 45.662", "Si -1.922 5.541 47.957", "Si 5.772 1.100 46.368", "Co 3.847 4.433 48.674", "Si 3.862 4.424 50.980", "Si -0.007 6.658 49.381", "Co 1.934 3.315 51.678", "Si 1.925 3.321 53.972", "Si -1.920 5.540 52.421", "Co 0.000 2.209 54.689", "Si 3.850 4.431 55.406", "Co -0.001 2.210 45.662", "Si 0.003 2.207 47.957", "Si 3.847 4.434 46.368", "Co 5.772 1.099 48.674", "Si 5.787 1.091 50.980", "Si 1.918 3.324 49.381", "Co 0.009 6.649 51.678", "Si 0.000 6.654 53.972", "Si 0.004 2.206 52.421", "Co -1.925 5.543 54.689", "Si 5.774 1.097 55.406", "Co 1.924 5.544 45.662", "Si 1.928 5.541 47.957", "Si 1.922 1.100 46.368", "Co -0.003 4.433 48.674", "Si 0.012 4.424 50.980", "Si 3.843 6.658 49.381", "Co 5.783 3.315 51.678", "Si 5.774 3.321 53.972", "Si 1.929 5.540 52.421", "Co 3.850 2.209 54.689", "Si 0.000 4.431 55.406", "Co 3.848 2.210 45.662", "Si 3.853 2.207 47.957", "Si -0.003 4.434 46.368", "Co 1.922 1.099 48.674", "Si 1.937 1.091 50.980", "Si 5.768 3.324 49.381", "Co 3.858 6.649 51.678", "Si 3.850 6.654 53.972", "Si 3.854 2.206 52.421", "Co 1.925 5.543 54.689", "Si 1.925 1.097 55.406"], "doped": ["Si -1.916 3.330 7.869", "Si 0.008 4.442 8.629", "Si 0.013 4.449 10.982", "Si 1.938 5.561 11.768", "Si 1.941 5.568 14.123", "Si -3.834 6.680 14.908", "Si -3.830 6.686 17.264", "Si -3.840 6.665 7.869", "Si 1.934 1.108 8.629", "Si 1.937 1.115 10.982", "Si 3.862 2.228 11.768", "Si 3.865 2.234 14.123", "Si -1.909 3.346 14.908", "Si -1.906 3.353 17.264", "Si 1.934 3.331 7.870", "Si 3.859 4.442 8.629", "Si 3.862 4.449 10.982", "Si -1.912 5.562 11.768", "Si -1.909 5.568 14.123", "Si 0.016 6.680 14.908", "Si 0.019 6.686 17.264", "Si 0.009 6.664 7.869", "Si 5.783 1.107 8.629", "Si 5.787 1.115 10.982", "Si 0.013 2.228 11.768", "Si 0.016 2.234 14.123", "Si 1.941 3.346 14.908", "Si 1.944 3.353 17.265", "H -1.917 3.331 6.374", "H -3.843 6.665 6.374", "H 1.934 3.329 6.375", "H 0.007 6.664 6.374", "Si 1.944 1.131 18.049", "Si 1.947 1.137 20.406", "Si 3.872 2.250 21.190", "Si 3.876 2.256 23.546", "Si -1.898 3.368 24.333", "Si -1.895 3.375 26.689", "Si 0.032 4.487 27.472", "Si 0.038 4.494 29.828", "Si 1.964 5.606 30.620", "Si 0.019 4.465 18.049", "Si 0.022 4.471 20.406", "Si 1.947 5.584 21.190", "Si 1.950 5.591 23.546", "Si -3.825 6.703 24.333", "Si -3.823 6.709 26.690", "Si 1.952 1.155 27.473", "Si 1.954 1.161 29.829", "Si 3.876 2.273 30.621", "Si 5.793 1.131 18.048", "Si 5.796 1.137 20.404", "Si 0.022 2.249 21.189", "Si 0.024 2.255 23.544", "Si 1.949 3.368 24.326", "Si 1.952 3.373 26.680", "Si 3.875 4.485 27.465", "Si 3.877 4.488 29.818", "Si -1.897 5.600 30.590", "Si 3.869 4.465 18.050", "Si 3.872 4.471 20.406", "Si -1.903 5.584 21.192", "Si -1.900 5.590 23.549", "Si 0.026 6.703 24.334", "Si 0.029 6.710 26.691", "Si 5.802 1.155 27.480", "Si 5.806 1.163 29.839", "Si 0.033 2.277 30.622", "Si 1.974 5.618 32.980", "Si -3.791 6.730 33.760", "Si -3.768 6.757 36.116", "Si 2.032 1.177 37.023", "Si 0.571 2.144 38.832", "Si 0.035 2.287 32.982", "Si 1.959 3.399 33.774", "Si 1.974 3.425 36.135", "Si 3.902 4.551 37.010", "Si 1.718 5.490 38.909", "Zr 6.000 1.275 39.648", "Si 5.631 0.994 42.216", "Si 2.076 3.416 40.301", "Co -0.084 6.531 42.733", "Si -0.039 6.646 45.004", "Si -0.006 2.254 43.347", "Co -0.026 4.219 39.434", "Si -0.029 4.358 41.911", "Si 4.426 6.880 40.280", "Co 5.684 3.270 42.487", "Si 5.735 3.313 44.883", "Si 1.926 5.502 43.412", "Si -1.896 5.602 32.937", "Si 0.019 6.706 33.721", "Si 0.038 6.688 36.057", "Si 5.786 1.119 36.893", "Si 3.998 2.749 38.827", "Si 3.878 2.276 32.982", "Si -1.896 3.398 33.760", "Si -1.893 3.373 36.114", "Si 0.007 4.495 37.038", "Si -1.720 5.683 38.802", "Co 2.531 1.204 39.417", "Si 2.041 1.132 41.949", "Si 5.608 3.775 40.297", "Co 3.838 6.737 42.496", "Si 3.822 6.667 44.884", "Si 3.795 2.192 43.421", "Co 3.819 4.912 39.380", "Si 3.789 4.529 41.856", "Si 0.102 6.428 40.462", "Co 1.947 3.336 42.557", "Si 1.901 3.322 44.912", "Si -2.018 5.498 43.368", "Co -1.988 5.528 45.637", "Si -1.963 5.548 47.945", "Si 5.750 1.110 46.380", "Co 3.810 4.448 48.692", "Si 3.857 4.419 50.988", "Si -0.047 6.667 49.373", "Co 1.925 3.314 51.678", "Si 1.925 3.321 53.972", "Si -1.929 5.544 52.422", "Co 0.000 2.209 54.689", "Si 3.850 4.431 55.406", "Co -0.035 2.225 45.620", "Si -0.034 2.220 47.933", "Si 3.809 4.427 46.393", "Co 5.735 1.115 48.681", "Si 5.783 1.088 50.987", "Si 1.878 3.333 49.378", "Co 0.001 6.650 51.673", "Si 0.000 6.654 53.972", "Si -0.005 2.209 52.427", "Co -1.925 5.543 54.689", "Si 5.774 1.098 55.406", "Co 1.915 5.548 45.666", "Si 1.895 5.551 47.960", "Si 1.874 1.101 46.369", "Co -0.043 4.445 48.667", "Si 0.005 4.422 50.974", "Si 3.806 6.675 49.377", "Co 5.778 3.313 51.679", "Si 5.774 3.321 53.972", "Si 1.917 5.542 52.426", "Co 3.850 2.209 54.689", "Si 0.000 4.431 55.406", "Co 3.818 2.213 45.672", "Si 3.815 2.221 47.962", "Si -0.037 4.438 46.372", "Co 1.880 1.108 48.667", "Si 1.929 1.090 50.972", "Si 5.734 3.338 49.378", "Co 3.852 6.646 51.677", "Si 3.850 6.654 53.972", "Si 3.842 2.207 52.426", "Co 1.925 5.543 54.689", "Si 1.925 1.098 55.406"]}, "notes_on_the_results": {"warnings": ["At the interface r²SCAN puts Zr 2.38 eV lower in place of Si, so the main values aren't those of its lowest site.", "Inside CoSi₂, r²SCAN puts Zr 0.77 eV lower as an interstitial, so the main value from there isn't counted from its lowest site.", "In r²SCAN the segregation energy from CoSi₂ changes by −0.28 eV at the lower density, so the main value isn't a lone dopant's."]}, "run_times": ["r²SCAN relaxation in our DFT code, 18 runs (156 to 157 atoms): 126 to 316 s each on 16 vCPUs (AMD EPYC).", "search of the dopant's sites with the learned potential PET-MAD (156 atoms): 454 s on 16 vCPUs (AMD EPYC).", "r²SCAN single point in our DFT code, 23 runs (2 to 157 atoms): 3 to 540 s each on 16 vCPUs (AMD EPYC).", "HSE06 single point in our DFT code, 10 runs (156 atoms): 228 to 463 s each on 32 vCPUs (AMD EPYC, Intel Xeon).", "HSE06 single point in our DFT code (2 atoms): 7 s on 16 vCPUs (AMD EPYC).", "HSE06 single point in our DFT code (3 atoms): 25 s on 16 vCPUs (AMD EPYC).", "r²SCAN relaxation in our DFT code, 3 runs (468 atoms): 706 to 1,829 s each on 32 vCPUs (AMD EPYC).", "r²SCAN single point in our DFT code, 3 runs (468 atoms): 395 to 744 s each on 32 vCPUs (AMD EPYC).", "r²SCAN band edges of a bulk crystal in our DFT code, 2 runs (2 atoms): 5 s each on 16 vCPUs (AMD EPYC).", "HSE06 band edges of a bulk crystal in our DFT code (2 atoms): 7 s on 16 vCPUs (AMD EPYC)."]}